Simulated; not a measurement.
{"step": "Ru(dmbd)* → Ru(CH3C(CH2)C(CH2)CH2)* + H*", "abbreviations": {"dmbd": "2,3-dimethylbutadiene, C6H10"}, "face": "RuAl(100)", "about": "Part of a network of reactions for the thermal atomic layer deposition of RuAl on itself. The slab was cut from the crystal at rev-vdW-DF2's lattice (a = 2.993 Å), and is 8.8 Å thick, with its lowest 57% of atoms held and Al outermost. In rev-vdW-DF2 it had the lowest surface energy of 8 endings of 5 low-index faces that aren't polar, each in its smallest cell, at chemical potentials midway between those of the film's equilibria with its two neighbouring solids. In rev-vdW-DF2's tests of this slab with Cl, CO and an adatom, a finer k-mesh than the energies' moved an energy of adsorption by up to 0.02 eV (0.9%), a wider cell (where the site was the same) by 0.02 eV (0.9%), and more held layers by 0.02 eV (1.2%), where the percentages are of those energies' mean size.", "method": "Plane-wave PAW DFT in our DFT code. rev-vdW-DF2 made the structures and vibrations, from starts that learned potentials proposed, and r²SCAN+rVV10, optB88-vdW and RPBE are single points on those structures. optB88-vdW is close kin to rev-vdW-DF2, so their agreement shows little, and RPBE has no dispersion, so it binds large fragments too weakly. A star marks what is adsorbed. Each fragment is alone in its cell on a clean face, where a film that grows is crowded and rough. Energies are electronic, with no zero-point energy unless they say so. The slab is Al48Ru36, with its lowest 48 atoms held, in a cell of 1.07 nm² by 27.5 Å, with a dipole correction. Its k-mesh is 2×2 shifted for structures and 3×3 for energies, which are extrapolated from a Gaussian smearing of 0.2 eV. Each energy had a search for lower electronic states. rev-vdW-DF2's also tested for a magnet, and the other methods have spin only where it found one. Wavenumbers are with the slab held still, so by the reduced mass the stretch of a bond to one of its atoms is too low, by up to about half where that atom is much the lighter. Reactants and products are each at their lowest found, and apart, from runs that aren't among those timed here. Atoms count as bonded within 1.22 times the sum of their covalent radii plus 0.1 Å, and hollows of different stacking aren't told apart.", "search": "The learned potential PET-MAD began 18 scans and 40 guesses with the bonds half made, and refined the lowest, which it also tried at 24 other places. Another learned potential climbed from 32 copies of the lowest tops. DFT tried 3 of the lowest paths, and a lower one may exist. Moves between sites and conformers are taken to be faster than the step. One calculator jumped between all these structures, which is the likely cause of any warning on its trajectory's energy.", "known_errors": ["Against 15 barriers of small molecules on Ru, Rh, Ir and NiAl, derived from measurements (three are those of functionals that match molecular beams, one of them RPBE), the mean absolute error was 0.41 eV (46% of the mean size) in rev-vdW-DF2, 0.50 (55%) in r²SCAN+rVV10, 0.35 (39%) in optB88-vdW and 0.16 (18%) in RPBE. On average rev-vdW-DF2 put the 7 from the gas 0.56 eV (77%) too low, the 5 splittings on the surface 0.29 eV (31%) too low and the 3 recombinations 0.28 eV (22%) too high. In rev-vdW-DF2, 29 differences between them of over 0.2 eV (0.87 on average) were 58% off, and 86% had the right sign. So rev-vdW-DF2 missed our pass mark (0.2 eV and 25%, with differences under 50% off and 85% right in sign). RPBE met it. Trends between faces are barely tested. No measured case had a halogen, a precursor or a large ligand, or was on Mo or a silicide.", "In all 26 whole reactions that were checked against tabulated enthalpies (of metal halides, carbonyls and RuO₄), all four methods put the way from the gaseous precursor to the film too far uphill, by a mean 1.6 to 1.9 eV a molecule (47% to 57% of the mean size). Their spread doesn't show this error, and how it's shared among the steps is unknown.", "A random 162 steps were searched again on PET-MAD alone, about three times as hard and from another seed. In rev-vdW-DF2 its top was over 0.1 eV lower (about 14% of a typical barrier) in 24, and that much higher in 11. Only 10 of the lower ones were converged saddles that lead to the products, and those were at most 0.5 eV lower.", "As a test of the program alone, VASP made r²SCAN+rVV10 single points on the same structures for 1099 steps of smaller fragments without spin. Its barriers differed from our DFT code's by a mean 0.004 eV (0.6% of their mean size), and by at most 0.03."], "outcome": "The top is a saddle that was converged on DFT's forces, with a negative curvature along its mode. DFT relaxations from its two sides gave the structures before and after it. Those could stop at 0.05 eV/Å, so either may be a shelf and no true minimum.", "top_above_the_reactants_eV": {"rev-vdW-DF2": 0.88, "r²SCAN+rVV10": 0.89, "optB88-vdW": 0.98, "RPBE": 0.97, "range": "0.10 eV, 11% of their mean size (0.10 eV without RPBE)"}, "reaction_energy_eV": {"rev-vdW-DF2": 0.44, "r²SCAN+rVV10": 0.75, "optB88-vdW": 0.27, "RPBE": 0.51, "range": "0.48 eV, 97% of their mean size (0.48 eV without RPBE)", "signs": "agree"}, "rates": {"about": "By transition-state theory, at kT/h over the highest in free energy of the top and the two sides, with no tunnelling, diffusion or count of equivalent paths. Where two fragments meet, a constant is per site, and is to be multiplied by both coverages. The adsorbate's atoms vibrate harmonically on a rigid slab, with imaginary modes and those under 50 cm⁻¹ raised to that, which understates the entropy of what is loosely bound.", "°C": [200, 300, 400], "forward": {"rev-vdW-DF2_zero_point_change_to_the_top_eV": -0.15, "rev-vdW-DF2_prefactor_over_the_top_at_300_°C_per_s": "2.2e+12", "log10_rate_constant_per_s": {"rev-vdW-DF2": [4.5, 5.9, 6.9], "r²SCAN+rVV10": [4.4, 5.8, 6.9], "optB88-vdW": [3.5, 5.1, 6.2], "RPBE": [3.6, 5.2, 6.3], "range": [1.0, 0.8, 0.7], "range_without_RPBE": [1.0, 0.8, 0.7]}}, "backward": {"rev-vdW-DF2_zero_point_change_to_the_top_eV": 0.02, "rev-vdW-DF2_prefactor_over_the_top_at_300_°C_per_s": "2.2e+13", "log10_rate_constant_per_s": {"rev-vdW-DF2": [8.4, 9.3, 9.9], "r²SCAN+rVV10": [11.6, 12.0, 12.2], "optB88-vdW": [5.6, 7.0, 8.0], "RPBE": [8.3, 9.2, 9.8], "range": [6.0, 5.0, 4.2], "range_without_RPBE": [6.0, 5.0, 4.2]}}}, "in_rev-vdW-DF2": {"apart": {"Ru(dmbd)*": "Ru to 4 Al and 1 Ru", "Ru(CH3C(CH2)C(CH2)CH2)*": "Ru to 4 Al and 1 Ru; C to 1 Al (×2)", "H*": "H to 1 Al"}, "along_the_path": {"before": {"eV_against_the_top_on_the_structures_mesh": -0.75, "parting_C6–H8_Å": 1.1, "bonded": "Ru to 4 Al and 1 Ru; C to 1 Al"}, "top": {"eV_against_the_top_on_the_structures_mesh": 0.0, "parting_C6–H8_Å": 1.58, "bonded": "Ru to 4 Al and 1 Ru; C to 1 Al"}, "after": {"eV_against_the_top_on_the_structures_mesh": -0.54, "parting_C6–H8_Å": 2.75, "bonded": "Ru to 4 Al and 1 Ru; C to 1 Al; H to 1 Al"}}, "at_the_top": {"bonds_to_the_slab_Å": {"Ru1–Al(s)": [2.54, 2.56, 2.58, 2.59], "Ru1–Ru(s)": [3.01], "C2–Al(s)": [2.55]}, "own_bonds_Å": {"Ru1–C2": 2.4, "Ru1–C5": 2.05, "C2–C5": 1.45, "Ru1–C6": 2.25, "C5–C6": 1.46, "Ru1–H8": 1.72, "Ru1–C10": 2.2, "C5–C10": 1.47, "Ru1–C11": 2.28, "C10–C11": 1.42, "C10–C14": 1.5}, "bader_charge_e": -1.79, "bader_charges_e": {"Ru1": -1.15, "C2": -0.29, "C5": -0.1, "C6": -0.08, "C10": -0.07, "C11": -0.13, "C14": 0.04}, "work_function_eV": {"clean": 3.36, "with_it": 3.29}, "d_band_centre_of_the_bonded_atoms_when_clean_eV": -1.24, "largest_move_of_a_slab_atom_Å": 0.16, "wavenumbers_cm-1": "857i 49 71 77 121 132 154 196 208 253 266 317 321 386 424 439 494 508 681 710 730 778 866 877 900 917 969 985 993 1013 1066 1176 1259 1320 1349 1365 1410 1426 1438 1440 1466 1672 2918 2975 2994 3005 3023 3023 3076 3098 3104", "structure_Å": "Ru1 0.00 0.00 1.66; C2 -2.12 -0.44 2.70; H3 -2.48 -1.48 2.75; H4 -2.92 0.30 2.65; C5 -0.94 -0.13 3.48; C6 0.05 -1.19 3.57; H7 0.92 -1.04 4.22; H8 0.79 -1.43 2.19; H9 -0.35 -2.21 3.61; C10 -0.44 1.25 3.41; C11 0.96 1.39 3.19; H12 1.70 0.75 3.66; H13 1.33 2.40 2.96; C14 -1.36 2.44 3.48; H15 -0.91 3.31 2.98; H16 -1.54 2.71 4.54; H17 -2.34 2.26 3.02; Ru(s) -0.02 -0.02 -1.35; Al(s) -0.42 1.99 0.10; Al(s) 2.00 0.39 0.15; Al(s) -2.04 -0.41 0.15; Al(s) 0.39 -2.02 0.10"}}, "run_times": ["a search for a fragment's poses with the learned potential PET-MAD (101 atoms): 753 s on 16 vCPUs (AMD EPYC).", "a search for a step's saddles with the learned potential PET-MAD (101 atoms): 2,109 s on 16 vCPUs (AMD EPYC).", "rev-vdW-DF2 search for a saddle and its ends in our DFT code, with the learned potential PET-MAD choosing the steps, 2 runs (101 atoms): 622 to 868 s each on 16 vCPUs (AMD EPYC).", "rev-vdW-DF2 relaxation of a slab in our DFT code (84 atoms): 28 s on 16 vCPUs (AMD EPYC).", "rev-vdW-DF2 single point on a slab in our DFT code, with a search for lower electronic states, 3 runs (84 to 101 atoms): 16 to 417 s each on 16 vCPUs (AMD EPYC).", "r²SCAN+rVV10 single point on a slab in our DFT code, with a search for lower electronic states, 2 runs (84 to 101 atoms): 105 to 190 s each on 16 vCPUs (AMD EPYC).", "optB88-vdW single point on a slab in our DFT code, with a search for lower electronic states, 2 runs (84 to 101 atoms): 30 to 77 s each on 16 vCPUs (AMD EPYC).", "RPBE single point on a slab in our DFT code, with a search for lower electronic states, 2 runs (84 to 101 atoms): 25 to 58 s each on 16 vCPUs (AMD EPYC).", "searches for saddles and their ends with a learned potential, and not DFT (101 atoms): 16 s on one shared H100.", "rev-vdW-DF2 force constants of an adsorbate by finite differences in our DFT code, 3 runs (101 atoms): 459 to 684 s each on 16 vCPUs (AMD EPYC)."]}